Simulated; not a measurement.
{"formula": "Ca3Cu6Ga2", "space_group": "Im-3m", "property": "Bader charges", "method": {"name": "r²SCAN, with Bader's analysis of the density", "program": "our DFT code", "known_error": "In our tests on over 100 crystals, our DFT code's and VASP's mean charges of an element differed by 0.01 e in the median, and by about 0.3 e at most, in perchlorates, where our DFT code's match a calculation with all the electrons."}, "notes": ["A Bader charge is not an oxidation state: in a salt it's usually smaller, and in an alloy it also counts how the atoms share the space.", "Our own script averages the atoms' charges, and gives any maximum of the density on a bond between two like atoms of a non-metal or metalloid to those atoms.", "Electrons between the atoms, as in an electride, count as an atom's unless the density has a maximum there."], "structure": {"cell": {"a": 9.163}, "sites": [["Ca", "12e", 0.2894, 0, 0], ["Cu", "24h", 0, 0.3289, 0.3289], ["Ga", "8c", 0.25, 0.25, 0.25]], "relaxed_in": "r²SCAN", "starting_structure": "a calculated one from the Alexandria database"}, "values": {"mean_charges_e": {"Ca": 1.3, "Cu": -0.44, "Ga": -0.54}, "mean_basin_volumes_Å3": {"Ca": 14.5, "Cu": 16.9, "Ga": 22.0}, "electrons_outside_the_atoms_per_formula_unit": 0.2}, "ground_state": {"method": "r²SCAN", "program": "our DFT code", "energy_above_hull_meV_per_atom": 54, "magnetic_order": "none"}, "notes_on_the_results": {"notes": ["The density has maxima away from the nuclei, whose 0.20 electrons per formula unit belong to no atom."]}, "run_times": {"this_property": ["Our DFT code, r²SCAN single point with Bader charges (22 atoms, 256 k-points): 59 s on 4 vCPUs (Intel Xeon)."]}}